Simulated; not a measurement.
{"formula": "Ni2MnPtO8", "space_group": "P2/m", "property": "band gap", "method": {"name": "HSE06, without phonons or spin–orbit coupling", "program": "dft", "known_error": "In our tests HSE06 and r²SCAN disagreed on which magnets are half-metals, as on Co₂MnSi and Co₂FeSi, and we have no test of one spin's gap against measurement."}, "notes": ["HSE06 exaggerates a metal's splitting of the spins, and can make a half-metal of one that really has no such gap, or no moments.", "The calculation keeps the crystal's symmetry, so it could miss a gap that needs orbitals or charges to order, or atoms to pair.", "Spin–orbit coupling, which is left out, can open a gap in a partly filled 4d or 5d shell.", "The remaining notes are on the crystal's structure and ground state.", "The magnetic orders were compared without spin–orbit coupling, which is strong on Pt, and can change which is lowest.", "r²SCAN+U can choose the wrong magnetic order, or give one to a crystal that really has none."], "caution": "The crystal's structure or ground state is in some doubt; see the notes after the results.", "structure": {"cell": {"a": 4.325, "b": 5.929, "c": 4.492, "beta": 90.73}, "sites": [["Ni", "2i", 0, 0.2457, 0], ["Mn", "1g", 0.5, 0, 0.5], ["Pt", "1h", 0.5, 0.5, 0.5], ["O", "2m", 0.2259, 0, 0.1678], ["O", "2n", 0.2233, 0.5, 0.1613], ["O", "4o", 0.2734, 0.2417, 0.665]], "relaxed_in": "r²SCAN+U (U = 2.4 eV on Ni and 1.7 eV on Mn)", "starting_structure": "a calculated one from the Alexandria database"}, "values": {"band_gap_eV": 0.0, "gap_of_one_spin_eV": 2.25, "sizes_of_the_largest_moments_within_atomic_spheres_μB": {"Mn": 2.72, "Ni": 0.84, "Pt": 0.28, "O": 0.26}}, "ground_state": {"method": "r²SCAN+U", "program": "dft", "energy_above_hull_meV_per_atom": 123, "band_gap_eV": 0.0, "band_gap_with_spin_orbit_eV": 0.0, "magnetic_order": "ferrimagnetic"}, "notes_on_the_results": {"notes": ["It is a half-metal in HSE06: the minority spin has a gap of 2.25 eV, with the Fermi level about 0.7 eV above the gap's lower edge.", "In r²SCAN+U it is a half-metal too.", "The remaining notes are on the crystal's structure and ground state.", "The crystal comes out as a metal with its U, which suits insulators: a U favours moments, and an order of charges or orbitals that would open a gap can be missed."]}, "run_times": {"this_property": ["HSE06 single point with band energies, 2 runs (12 atoms, 160 k-points, bands at 14 k-points, spin-polarised): 78 to 82 s each on 16 vCPUs (AMD EPYC).", "PBEsol+U single point, 6 runs (12 atoms, 24 k-points, spin-polarised): 7 to 11 s each on 4 vCPUs (AMD EPYC), summing to 54 s.", "PBEsol+U search for the lowest filling of the orbitals (12 atoms, 24 k-points, spin-polarised, light settings): 15 s on 4 vCPUs (AMD EPYC).", "Together these used 47 vCPU-minutes."]}}